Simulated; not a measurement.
{"formula": "Ca2Pd2Ag", "space_group": "Immm", "property": "optical response and colour of a metal", "method": {"name": "r²SCAN", "program": "dft", "known_error": "In our tests on 21 metals, its reflectance near 633 nm missed the measured one by 4 percentage points in the median, but by 19 to 28 in copper, TiN and AuAl₂, and in an earlier test by 38 in VN."}, "notes": ["The spectrum is that of independent particles, without local fields or spin–orbit coupling. The free electrons' damping isn't calculated, but taken as 0.1 eV. The transitions between bands are smeared by 0.1 eV, and their lifetimes, which would smooth peaks and dips, are left out.", "A reflectance is a flat surface's at normal incidence, and the colour is that of its mirror reflection in daylight. They and ε are means over polarisations. The film is free-standing and has that mean ε, and the sunlight is AM1.5G. The sphere is far smaller than the wavelength, and a value for a range is a mean over photon energy. The dip is the lowest clear local minimum from 390 to 750 nm, and its place is only rough.", "r²SCAN puts the filled d bands of Ag too high, so any transitions from them begin too low, in a true metal by some tenths of an eV.", "The lowest plasmon is taken as the first energy at which ε₁ rises through zero with an ε₂ under 2, or under 5 if that zero is sharp. The strongest peak of energy loss can lie far higher."], "values": {"unscreened_plasma_energy_of_free_electrons_eV": 4.8, "least_unscreened_plasma_energy_over_polarisations_eV": 4.24, "polarisation_of_plasmon_and_onset": "along b", "lowest_plasmon_eV": 7.61, "interband_onset_eV": null, "reflectance_percent": {"450 nm": 45, "550 nm": 51, "633 nm": 47, "650 nm": 49}, "permittivity_at_633_nm": {"ε1": -1.5, "ε2": 11}, "dip_in_reflectance": {"wavelength_nm": 620, "reflectance_percent": 47}, "interband_ε2": {"0.5 eV": 24, "0.75 eV": 33, "1 eV": 23, "1.25 eV": 15, "1.5 eV": 12, "2 eV": 11, "3 eV": 7.2, "5 eV": 5.0}, "plasmonic_quality_−ε1/ε2_at_633_nm": 0.14, "colour_CIELAB": {"L*": 76, "a*": -3, "b*": 4, "C*": 5}, "sunlight_absorbed_by_an_opaque_piece_percent": 43, "daylight_through_a_10_nm_film_percent": 38, "width_of_hyperbolic_range_eV": 0.0, "absorption_of_a_small_sphere_in_water_um2_per_um3": {"400 to 700 nm": 25, "700 to 1350 nm": 8.7}, "mean_interband_ε2_from_800_to_2500_nm": 22}, "structure": {"cell": {"a": 4.475, "b": 5.786, "c": 8.421}, "sites": [["Ca", "4i", 0, 0, 0.2975], ["Pd", "4g", 0, 0.2688, 0], ["Ag", "2b", 0, 0.5, 0.5]], "relaxed_in": "r²SCAN", "starting_structure": "a calculated one from the Materials Project"}, "ground_state": {"method": "r²SCAN", "program": "dft", "energy_above_hull_meV_per_atom": 0, "magnetic_order": "none"}, "notes_on_the_results": {"notes": ["The free electrons' plasma energy is 4.80 eV (4.9 along a, 5.2 along b and 4.2 along c). The plasmon is given for light polarised along b, where the crystal conducts best. With the transitions between bands, the lowest plasmon lies at 7.61 eV, where that polarisation's ε₁ rises through zero and ε₂, with the free electrons' part, is 1.5. By axis, the lowest plasmons are: 7.64 eV along a, 7.61 eV along b and none under 8 eV (a zero at 1.33 eV is too damped) along c.", "Up to 8 eV, the mean ε₂ of the transitions between bands has a local peak of 33 at 0.8 eV. For light polarised along b, the ε₂ of the transitions between bands is already over 1 at 0.3 eV, the lowest energy that is looked at, so no onset is given. A clear window, in which it stays under 1 just above the plasmon, is looked for only where the plasmon lies under 5 eV.", "At 633 nm, by axis, ε is −3.5 + 9.2i along a, −4.4 + 14i along b and 3.3 + 9.5i along c. Depending on the polarisation, it reflects 50% along a, 55% along b and 36% along c, a contrast of 19 points.", "The absorption of a small sphere of it in water has no strong, clear peak between 0.5 and 5 eV, but rises to 97 μm² per μm³ by 5 eV. The sphere's plasmon needs ε₁ near −3.5 and a small ε₂.", "From 1.33 eV to 4.58 eV, ε₁ is negative for one polarisation and positive for another, and that is the widest of several such stretches. But to count as hyperbolic it has to be larger in size than ε₂ in both, and no such range is 0.05 eV wide. Within that stretch it comes nearest at 1.68 eV, where ε is −11 + 9.9i along a, −7.9 + 15i along b and 4.3 + 8.1i along c."]}, "run_times": {"this_property": ["r²SCAN single point with independent-particle optics (5 atoms, 576 k-points, 52 empty bands): 6.9 min on 4 vCPUs (AMD EPYC)."]}}